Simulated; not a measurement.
{"formula": "CaLaAgF6", "space_group": "P3", "property": "band gap under pressure", "method": {"name": "r²SCAN, from cells of slightly less and more volume with the shape and atoms relaxed, at 0 K", "program": "dft", "known_error": "In our tests of r²SCAN on nine mostly stiff crystals without moments, the gap's dE/d ln V was on average 1.0 eV from the measured one and its dE/dP 7 meV per GPa, though a soft crystal's error per GPa can be many times that."}, "notes": ["The remaining notes are on the crystal's structure and ground state.", "r²SCAN puts Cu's and Ag's filled d levels too high, so such a compound's gap is typically 1 to 2 eV too narrow, and can close."], "caution": "Some of these results are doubtful; see the notes after them.", "structure": {"cell": {"a": 6.218, "c": 3.694}, "sites": [["Ag", "1a", 0, 0, 0], ["Ca", "1b", "1/3", "2/3", 0.398], ["La", "1c", "2/3", "1/3", 0.8902], ["F", "3d", 0.0885, 0.6808, 0.8964], ["F", "3d", 0.3902, 0.0828, 0.3924]], "relaxed_in": "r²SCAN", "starting_structure": "a calculated one, made by putting other elements into a structure from the Materials Project or the Crystallography Open Database and relaxing it with the learned potential PET-OMat"}, "values": {"gap_slope_with_pressure_meV_per_GPa": null, "gap_slope_with_log_volume_eV": null, "least_direct_gap_slope_with_log_volume_eV": null, "hydrostatic_bulk_modulus_GPa": null}, "ground_state": {"method": "r²SCAN", "program": "dft", "energy_above_hull_meV_per_atom": 15, "band_gap_eV": 4.0, "magnetic_order": "none"}, "notes_on_the_results": {"notes": ["Under pressure the structure rearranges, with atoms moving by up to 0.33 Å, so the numbers that follow may be far off, and don't count as results. With 2% less and more volume (steps of 0.02 in ln V), and the shape and atoms relaxed, the pressure changes by +1.45 and −1.44 GPa, which is a bulk modulus of 72.2 GPa. Each 1% of volume changes a by 0.27% and c by 0.45%. The r²SCAN gap changes by +154 meV when squeezed and by −113 meV when stretched. Those make no single slope. The squeezed side alone gives a dE/d ln V of −7.72 eV and the stretched side −5.63, and neither counts as a result. The least direct gap changes by +210 meV when squeezed and by −130 meV when stretched. Those make no single slope. The squeezed side alone gives a dE/d ln V of −10.49 eV and the stretched side −6.48, and neither counts as a result.", "Its elastic constants didn't settle whether the structure is mechanically stable, and these results are for it with its symmetry kept."]}, "run_times": {"this_property": ["r²SCAN relaxation in a fixed cell, 5 runs (9 atoms, 288 k-points): from 9 s (1 step) to 21 s (7 steps) on 16 vCPUs (AMD EPYC), summing to 81 s.", "r²SCAN single point with band energies, 3 runs (9 atoms, bands at 50 k-points): from 12 s (112 k-points) to 13 s (72 k-points) on 4 vCPUs (AMD EPYC), summing to 38 s.", "Together these used 24 vCPU-minutes."]}}